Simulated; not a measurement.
{"formula": "MgGa2O4", "space_group": "P4_122", "property": "point defect", "of": {"defect": "Si on Ga's site", "site": ["Ga", "4b", 0.5, 0.2427, 0]}, "method": {"name": "HSE06 supercell at one k-point, with the atoms held where r²SCAN left them after a search in PBEsol, and corrected for its size", "program": "VASP 6.6.1, with our DFT code for the band gap and the permittivities, and pydefect 0.10.1 for the correction"}, "notes": ["Charges from +1 to −1 were calculated, in a supercell of 112 atoms whose images lie 11.7 Å apart. There, at one mean-value k-point, away from Γ, VASP relaxed eleven defect structures with PBEsol, and then, with r²SCAN, the best at each charge that the defect held. A relaxation stops, often at its first step in the second functional, once it is predicted to gain under 4 meV more in the first or 8 meV in the second, and that gain is counted. One that runs out of steps may have up to 50 meV left. The size correction (after Kumagai and Oba) uses a static permittivity of 9.5 to 9.6 by axis. Of two sites it is on the one that is lowest at a charge of +1, by 0.01 eV in PBEsol. Its other charges were started only there, and on another site its levels may differ.", "Only the nearest neighbours are listed, so longer bonds may be left out.", "The remaining notes are on the crystal's structure and ground state.", "The gap in r²SCAN is typically 20 to 30% too narrow, by our tests."], "caution": "Some of these results are doubtful; see the notes after them.", "values": {"host_band_gap_eV": 4.76, "stable_charges": [1, 0], "further_charges_may_be_stable": true, "transition_levels": [{"charges": "+1/0", "above_valence_band_eV": 4.71, "below_conduction_band_eV": 0.04, "kind": "shallow donor"}]}, "structure": {"cell": {"a": 5.849, "c": 8.264}, "sites": [["Mg", "4a", 0, 0.2448, 0], ["Ga", "4b", 0.5, 0.2427, 0], ["Ga", "4c", 0.2533, 0.2533, 0.375], ["O", "8d", 0.0106, 0.2579, 0.751], ["O", "8d", 0.258, 0.4865, 0.9899]], "relaxed_in": "r²SCAN", "starting_structure": "a calculated one from the Open Quantum Materials Database"}, "ground_state": {"method": "r²SCAN", "program": "our DFT code", "energy_above_hull_meV_per_atom": 0, "magnetic_order": "none"}, "notes_on_the_results": {"notes": ["VASP then ran HSE06 on two of the defect's structures and on the perfect cell, with the atoms held. Those are the states that were stable in r²SCAN or might become so, and the hybrid hasn't tested any other charge. The valence-band top is the perfect cell's highest level, moved by r²SCAN's step from its k-point to the true top, and the gap of 4.8 eV is HSE06's by our DFT code.", "As the Fermi level rises through the gap, the defect's charge goes from +1 to 0. (+1/0) is shallow: no deeper state of its electron was found, and a hydrogen-like model with a calculated band mass of 0.3 free-electron masses binds it by roughly 0.045 eV. No negative state was found to be stable in the gap.", "Counting from the valence-band top, the study from r²SCAN's energies, in the same gap, has (+1/0) shallow, about 0.045 eV from the conduction-band bottom by a hydrogen-like model.", "At a charge of +1, it has 6 O at 1.80 to 1.85 Å, where Ga had 6 O at 1.96 to 2.01 Å.", "In HSE06 some of the charge is in a band at a charge of 0, so that state is left out.", "At a charge of −1 the extra electrons spread widely from each of the search's usual starting structures that settled in PBEsol, whose conduction band lies too low. So four distorted starting structures were relaxed again at a k-point where that band lies 0.81 eV higher. None gave a settled structure with those electrons localised in the gap. A DX centre isn't ruled out.", "These further numbers aren't settled. A state at a charge of 0 isn't counted, since some of the charge is in a band. If it is counted, then by HSE06's own states, at +1 and 0, (+1/0) lies 0.33 eV inside the conduction band. The energy of so spread an electron depends on the cell. At its one k-point, the perfect crystal's lowest empty level lies 0.66 eV above the conduction-band bottom, and the electron gains up to 0.12 eV by exchange with itself.", "A shallow level's depth isn't the hybrid's own, since the model takes its mass and permittivity from the study in r²SCAN. HSE06 often makes so wide a gap too narrow, by a few tenths of an eV or, in the widest, by over 2 eV, so levels may lie further from one edge or both than is given, and one just inside the true gap may be missed."], "on_the_method": {"known_error": "Twenty donors' levels were 0.13 eV from measured ones on average, but the eight deeper than 0.1 eV were 0.3 off and the worst 1.2."}}, "run_times": {"this_property": ["Our DFT code, r²SCAN single point (28 atoms, 36 k-points): 18 s on 4 vCPUs (AMD EPYC).", "Our DFT code, HSE06 single point (28 atoms, 32 k-points): 75 s on 16 vCPUs (AMD EPYC).", "Our DFT code, r²SCAN single point with band energies (28 atoms, 64 k-points, bands at 4 k-points): 19 s on 4 vCPUs (Intel Xeon).", "Our DFT code, r²SCAN DFPT Γ-point phonons, permittivity and Born charges with their ground state (28 atoms, 36 k-points, further k-points of its own for the field's response): 76 s on 16 vCPUs (AMD EPYC).", "pydefect, finite-size charge corrections, 13 runs: 2 to 3 s each on 4 vCPUs (AMD EPYC), summing to 28 s.", "Its runs, timed or not, include those on the perfect crystal, and the semilocal search for the defect's structures."]}}